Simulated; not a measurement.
{"formula": "Ba3Te2F2", "space_group": "C2/m", "property": "refractive index and optical absorption", "method": {"name": "r²SCAN+rVV10 by independent particles, moved to HSE06's gap, without excitons, local fields, phonons or spin–orbit coupling", "program": "dft", "known_error": "In our tests on 54 crystals with direct gaps over 1.2 eV, it missed the refractive index measured below the gap by 3% on average, while Abbe numbers were about a quarter too high, and absorption near the edge was often only half the measured."}, "notes": ["If p, d or f levels of Te form a band edge, spin–orbit coupling mixes them, which can brighten a weak or forbidden transition, though not one that parity forbids, and can shrink the spread between polarisations.", "The onsets share the error of HSE06's gap. In our tests on 150 semiconductors to which it gave 1 to 4 eV, HSE06 missed the measured gap by 0.3 eV on average, and was up to about 1 eV too narrow in ionic ones.", "Coordinates of k are in the reciprocal axes of the conventional cell.", "The remaining notes are on the crystal's structure and ground state.", "The gap in r²SCAN+rVV10 is typically 20 to 30% too narrow, by our tests.", "With spin–orbit coupling a gap in r²SCAN+rVV10 is usually too narrow, so it needn't be nearer the real one than the gap without."], "caution": "Some of these results are doubtful; see the notes after them.", "values": {"refractive_index_at_long_wavelengths": 2.23, "electronic_permittivity": 4.96, "refractive_index_at_589_nm": 2.39, "refractive_index_at_589_nm_by_polarisation": {"nearly perpendicular to the bc plane": 2.28, "along b": 2.4, "at 10° from c": 2.49}, "birefringence_at_long_wavelengths": 0.146, "birefringence_at_589_nm": 0.215, "abbe_number": 8.6, "onset_of_direct_absorption_at_1_per_μm_eV": 2.93, "onset_above_band_gap_eV": 0.33, "onset_of_direct_absorption_at_10_per_μm_eV": 3.16, "direct_absorption_at_589_nm_per_μm": 0, "efficiency_of_an_ideal_solar_cell_0.5_μm_thick_by_direct_absorption_percent": 4.8}, "structure": {"cell": {"a": 13.564, "b": 4.586, "c": 8.352, "beta": 123.04}, "sites": [["Ba", "2a", 0, 0, 0], ["Ba", "4i", 0.1822, 0, 0.7314], ["Te", "4i", 0.4325, 0, 0.6601], ["F", "4i", 0.2138, 0, 0.0803]], "relaxed_in": "r²SCAN+rVV10", "starting_structure": "a calculated one from the Alexandria database"}, "ground_state": {"method": "r²SCAN+rVV10", "program": "dft", "energy_above_hull_meV_per_atom": 82, "magnetic_order": "none"}, "notes_on_the_results": {"notes": ["Every transition is moved up by 0.42 eV, which makes the least direct gap 2.89 eV, as in HSE06. The band gap in HSE06 is 2.61 eV, and without phonons nothing is absorbed between the two.", "The transition across r²SCAN+rVV10's least direct gap, at the zone-boundary point k = (1, 0, 0), is weak: its Kane energy 2|p|²/m is 0.91 eV, as a mean over polarisations. The first transition at that point whose mean Kane energy is 1 eV or more lies 0.12 eV higher.", "Some polarisation reaches 1 per μm at 2.89 eV, and at 3.28 eV all of them do, a spread of 0.40 eV. The first polarisation lies at 4° from c and the last nearly perpendicular to the bc plane, 83° apart.", "Up to 10 eV, the mean ε₂, smoothed by 0.1 eV, has a peak of 8.0 at 5.1 eV.", "Sunlight (AM1.5G) offers 5.0 mA/cm² above the band gap of 2.61 eV, of which a film 500 nm thick on a mirror, with no reflection at its front, absorbs 2.3 by direct transitions. With only the radiative loss of a perfect absorber with that gap, a film's efficiency would be 4.8%.", "Spin–orbit coupling, which is left out, narrows the least direct gap by 0.21 eV, and may move the onsets by as much. The Abbe number would be lower, with the edge so near to blue light."]}, "run_times": {"this_property": ["HSE06 single point with band energies (7 atoms, 45 k-points, bands at 8 k-points): 14 s on 16 vCPUs (AMD EPYC).", "r²SCAN+rVV10 single point with independent-particle optics (7 atoms, 72 k-points, 92 bands, k·p interpolation between the k-points): 45 s on 4 vCPUs (AMD EPYC).", "r²SCAN+rVV10 single point with independent-particle optics (7 atoms, 72 k-points, 1 k-point for the optics, 29 empty bands): 24 s on 4 vCPUs (AMD EPYC).", "Together these used 8.3 vCPU-minutes."]}}